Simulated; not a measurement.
{"material": "amorphous SiO₂/largely crystalline HfO₂ with an oxide layer of 50% Ce and 50% Li", "family": "dipole layers between amorphous silica and largely crystalline hafnia", "design": {"dopant": "Li", "codopant": "Ce", "share": 50}, "added_cations_1e14_per_cm2": {"Ce": 3.63, "Li": 3.63}, "method": "Learned potentials made this structure. NEP89 quenched the two films, and PET-MAD relaxed them, and then, with every mass set to 25 u, melted the middle of the stack at 5000 K, held it at 3200 K for 4.5 ps, cooled it to 1400 K in 9 ps and then to 100 K, and relaxed it. r²SCAN at 500 eV (PAW, Γ point, dipole correction) then relaxed it for up to 12 steps, towards 0.12 eV/Å. Atoms tagged 0 stayed where the potentials put them, and those tagged 2 moved as one body. The undoped stacks' and crystalline oxides' values were calculated beforehand in the DFT code, with the same PAW files. A threshold shift is the vacuum step of a blank, which is the same stack with a layer of HfO₂, less this stack's.", "check_against_measurements": "This method missed its check: for six elements, differences between mean shifts were 0.32 V off, where 0.25 was allowed and predicting no change gives 0.44. That supports a large change's direction, and not its size. The other quantities are unchecked. No measured shift was compared for Ce. No measured shift was compared for Li.", "limits": "There is no silicon channel, gate metal or fixed charge, and the layer was put at the interface by hand. The potentials have no explicit long-range electrostatics. PET-MAD's energies favour large dipoles more than r²SCAN's do, so it probably exaggerates differences between layers. The slab's free faces can set its gap. The melt's height is fixed by an assumed volume for each oxide, which the added thickness mostly repeats.", "note": "This is one small glass. Its step scatters from glass to glass by 0.6 to 1.2 V, depending on the layer, so only the mean of many is a prediction. A state's shares are as the DFT code divides it among the atoms, and another division would give other shares.", "zero_of_the_shifts": "The blank only adds HfO₂ to HfO₂, which should shift nothing, yet its vacuum step lies 0.26 ± 0.05 V from that of the stack with no layer, for an unknown cause. So the zero of these shifts is unsure by about that much, and those from the blank were mostly more negative than the measured ones.", "threshold_shift_of_all_cells_V": {"mean": -0.729, "standard_error": 0.064, "cells": 121, "mean_from_the_stack_with_no_layer": -0.467}, "r2SCAN": {"vacuum_step_hafnia_less_silica_eV": -0.677, "slab_gap_eV": 1.155, "highest_filled_state_shares": {"Si": 0.0, "O": 0.96, "Hf": 0.04, "Ce": 0.0, "Li": 0.0}, "lowest_empty_state_shares": {"Si": 0.0, "O": 0.03, "Hf": 0.0, "Ce": 0.97, "Li": 0.0}, "threshold_shift_V": -0.564, "largest_force_left_eV_per_angstrom": 0.052, "dopants": {"Ce": {"effective_coordination_number": 4.02, "oxygen_bond_angstrom": 2.166, "share_of_its_oxygens_on_Si": 0.59, "share_of_its_oxygens_on_Hf": 0.53}, "Li": {"effective_coordination_number": 2.83, "oxygen_bond_angstrom": 1.958, "share_of_its_oxygens_on_Si": 0.5, "share_of_its_oxygens_on_Hf": 0.6}}, "Si_O_Si_bridges": 40, "oxygens_on_one_Si": 16, "O_O_bonds": 0}, "structure_from_the_learned_potentials": {"cell_angstrom": [10.5, 10.5, 29.0], "elements": "Si Si O O O O Si Si O Si Si Si O O Si O O O O O Si Si Si O Si Si O O Si Si O Si O O O O O Si Si O O O O O O O O O O O Si O Si O O O Si O O O Si O O O O O O O O Si Si O O O O O Hf Hf Hf O O O Hf O O O O O Hf O Hf O Hf O O O O Hf O O Hf O Hf Hf Hf O O Hf Hf O Hf O O O O O Hf O O O O O Hf Hf Hf O Hf O Hf O O O O O O Hf O O O O O Hf O Hf O O Ce O O Li O O O O Ce Ce Li O Li Ce O Li", "tags": "111011101000100000101010100111110001000011100110010010100101111001100101112111111212122221212121122212221112112222121112212121122211112222221121111111111111111111", "positions_angstrom": [[1.625, 1.604, 11.465], [8.314, 0.883, 9.455], [1.901, 5.689, 9.807], [2.651, 1.291, 7.448], [1.627, 8.376, 9.456], [8.61, 10.42, 12.643], [3.931, 1.671, 15.85], [8.625, 1.405, 6.339], [5.303, 0.691, 13.023], [2.862, 2.906, 7.379], [1.826, 6.92, 8.732], [10.411, 3.842, 6.289], [4.848, 5.752, 13.396], [6.499, 3.457, 7.612], [7.624, 4.631, 7.656], [4.256, 3.054, 6.458], [7.015, 5.874, 6.833], [8.949, 10.359, 5.916], [4.068, 9.715, 19.378], [7.37, 8.236, 5.791], [9.853, 10.381, 11.607], [3.783, 0.12, 7.486], [2.691, 4.315, 10.204], [3.461, 9.398, 6.455], [5.121, 10.003, 14.179], [7.291, 8.768, 8.997], [8.755, 1.414, 7.982], [8.384, 4.797, 13.274], [5.79, 2.192, 13.586], [7.661, 6.07, 10.394], [4.399, 8.633, 13.807], [0.881, 6.196, 14.575], [2.096, 7.242, 5.586], [6.136, 8.044, 8.107], [7.091, 1.838, 5.853], [4.291, 1.477, 17.415], [9.135, 4.276, 7.202], [0.604, 6.722, 6.073], [6.324, 7.329, 6.643], [3.176, 3.6, 8.838], [3.643, 4.418, 18.175], [10.499, 1.43, 11.67], [6.39, 5.587, 11.261], [7.843, 4.937, 9.22], [9.776, 2.42, 5.707], [7.432, 7.695, 10.196], [0.461, 9.331, 12.106], [1.421, 3.504, 6.872], [3.222, 7.095, 7.909], [8.017, 2.041, 10.518], [3.409, 7.758, 6.43], [8.639, 8.682, 8.038], [9.219, 6.103, 12.823], [4.869, 7.239, 5.922], [1.54, 7.667, 14.61], [10.0, 7.893, 5.808], [8.78, 8.806, 6.389], [3.369, 9.089, 11.392], [7.026, 10.352, 9.245], [9.058, 6.057, 11.199], [5.213, 4.876, 12.108], [1.916, 5.126, 15.227], [1.922, 0.536, 10.264], [5.224, 0.85, 7.262], [3.758, 9.966, 8.947], [1.867, 3.161, 11.029], [3.924, 4.8, 11.117], [0.204, 5.249, 5.452], [0.657, 6.54, 7.69], [2.602, 9.55, 10.059], [5.748, 2.313, 6.74], [9.404, 10.302, 10.059], [1.205, 4.136, 17.788], [6.572, 2.491, 19.889], [8.093, 2.495, 23.542], [10.422, 10.027, 14.867], [8.641, 9.263, 14.357], [5.316, 4.149, 19.328], [4.922, 7.899, 19.373], [2.536, 2.46, 15.964], [1.08, 9.498, 19.888], [2.843, 6.0, 23.536], [8.968, 6.44, 16.982], [0.035, 2.498, 23.485], [1.185, 1.167, 17.757], [8.095, 5.994, 23.537], [2.836, 9.499, 23.54], [10.489, 7.751, 21.528], [9.24, 7.747, 23.115], [6.58, 9.612, 14.752], [6.653, 9.495, 22.015], [1.296, 2.575, 19.9], [9.24, 0.744, 23.117], [0.888, 5.941, 19.919], [7.766, 4.242, 21.725], [4.045, 6.335, 16.142], [7.254, 5.922, 16.1], [3.987, 0.746, 23.115], [5.239, 0.745, 21.53], [7.768, 0.743, 21.729], [2.631, 2.57, 18.23], [5.24, 7.744, 21.528], [3.987, 7.748, 23.112], [3.989, 4.247, 23.116], [0.132, 0.781, 19.386], [6.608, 9.444, 19.869], [7.327, 2.074, 13.967], [1.403, 6.0, 22.009], [7.649, 9.267, 18.095], [8.827, 7.582, 18.783], [6.653, 5.994, 22.014], [7.767, 7.746, 21.727], [5.239, 4.246, 21.532], [10.49, 0.746, 21.529], [10.039, 5.766, 15.434], [0.036, 5.999, 23.482], [2.511, 5.93, 17.388], [6.384, 3.802, 17.707], [4.009, 2.387, 19.698], [2.517, 7.751, 21.721], [2.518, 0.75, 21.723], [0.335, 5.969, 13.053], [6.652, 2.492, 22.015], [7.8, 2.515, 18.001], [1.4, 9.5, 22.01], [9.441, 10.17, 18.289], [5.224, 0.769, 19.322], [0.031, 9.5, 23.484], [1.404, 2.499, 22.012], [2.842, 2.499, 23.541], [4.896, 2.579, 14.889], [5.943, 8.136, 17.609], [9.288, 2.401, 19.406], [9.045, 4.722, 18.093], [5.278, 9.495, 23.482], [9.24, 4.244, 23.112], [5.284, 2.495, 23.489], [5.286, 5.999, 23.488], [8.088, 9.496, 23.548], [2.518, 4.248, 21.725], [3.22, 7.109, 18.767], [10.437, 4.149, 19.413], [10.49, 4.245, 21.526], [0.25, 7.762, 19.318], [6.858, 0.681, 17.891], [3.965, 0.171, 15.179], [1.835, 9.615, 13.758], [8.648, 7.49, 13.494], [0.649, 7.018, 17.496], [3.734, 4.938, 14.741], [9.16, 2.188, 16.526], [10.402, 2.903, 13.842], [5.614, 3.31, 12.427], [2.327, 1.089, 12.815], [0.279, 3.282, 15.772], [8.706, 2.812, 12.527], [4.07, 7.526, 12.378], [5.96, 6.016, 19.814], [10.33, 0.256, 16.639], [5.818, 7.147, 15.483], [8.385, 8.417, 16.27], [4.803, 10.398, 11.272]]}, "structure_after_r2SCAN": {"cell_angstrom": [10.5, 10.5, 29.0], "elements": "Si Si O O O O Si Si O Si Si Si O O Si O O O O O Si Si Si O Si Si O O Si Si O Si O O O O O Si Si O O O O O O O O O O O Si O Si O O O Si O O O Si O O O O O O O O Si Si O O O O O Hf Hf Hf O O O Hf O O O O O Hf O Hf O Hf O O O O Hf O O Hf O Hf Hf Hf O O Hf Hf O Hf O O O O O Hf O O O O O Hf Hf Hf O Hf O Hf O O O O O O Hf O O O O O Hf O Hf O O Ce O O Li O O O O Ce Ce Li O Li Ce O Li", "tags": "111011101000100000101010100111110001000011100110010010100101111001100101112111111212122221212121122212221112112222121112212121122211112222221121111111111111111111", "positions_angstrom": [[1.679, 1.626, 11.458], [8.32, 0.881, 9.457], [1.922, 5.695, 9.809], [2.651, 1.291, 7.448], [1.63, 8.38, 9.455], [8.682, 10.459, 12.649], [4.048, 1.689, 15.839], [8.625, 1.405, 6.339], [5.4, 0.7, 13.006], [2.862, 2.906, 7.379], [1.826, 6.92, 8.732], [10.411, 3.842, 6.289], [4.889, 5.756, 13.373], [6.499, 3.457, 7.612], [7.624, 4.631, 7.656], [4.256, 3.054, 6.458], [7.015, 5.874, 6.833], [8.949, 10.359, 5.916], [4.258, 9.722, 19.374], [7.37, 8.236, 5.791], [9.904, 10.407, 11.594], [3.783, 0.12, 7.486], [2.726, 4.332, 10.202], [3.461, 9.398, 6.455], [5.227, 10.016, 14.167], [7.291, 8.768, 8.997], [8.755, 1.414, 7.982], [8.505, 4.836, 13.254], [5.88, 2.206, 13.562], [7.709, 6.078, 10.39], [4.483, 8.669, 13.773], [1.014, 6.205, 14.523], [2.096, 7.242, 5.586], [6.136, 8.044, 8.107], [7.091, 1.838, 5.853], [4.438, 1.485, 17.39], [9.135, 4.276, 7.202], [0.604, 6.722, 6.073], [6.324, 7.329, 6.643], [3.176, 3.6, 8.838], [3.807, 4.442, 18.173], [10.555, 1.452, 11.649], [6.469, 5.587, 11.288], [7.843, 4.937, 9.22], [9.776, 2.42, 5.707], [7.45, 7.697, 10.193], [0.53, 9.371, 12.082], [1.421, 3.504, 6.872], [3.222, 7.095, 7.909], [8.045, 2.039, 10.524], [3.409, 7.758, 6.43], [8.639, 8.682, 8.038], [9.335, 6.136, 12.78], [4.869, 7.239, 5.922], [1.679, 7.673, 14.551], [10.0, 7.893, 5.808], [8.78, 8.806, 6.389], [3.384, 9.088, 11.395], [7.026, 10.352, 9.245], [9.132, 6.082, 11.158], [5.265, 4.877, 12.091], [2.041, 5.134, 15.174], [1.964, 0.55, 10.264], [5.224, 0.85, 7.262], [3.758, 9.966, 8.947], [1.906, 3.188, 11.04], [3.993, 4.806, 11.073], [0.204, 5.249, 5.452], [0.657, 6.54, 7.69], [2.61, 9.549, 10.06], [5.748, 2.313, 6.74], [9.427, 10.316, 10.055], [1.36, 4.152, 17.765], [6.754, 2.505, 19.871], [8.276, 2.509, 23.53], [10.551, 10.04, 14.82], [8.76, 9.282, 14.345], [5.487, 4.163, 19.315], [5.099, 7.906, 19.371], [2.667, 2.501, 15.952], [1.246, 9.514, 19.87], [3.026, 6.014, 23.523], [9.137, 6.472, 16.983], [0.218, 2.512, 23.472], [1.352, 1.183, 17.741], [8.278, 6.008, 23.525], [3.02, 9.513, 23.527], [10.672, 7.765, 21.516], [9.423, 7.761, 23.102], [6.682, 9.613, 14.74], [6.836, 9.509, 22.002], [1.473, 2.602, 19.881], [9.424, 0.758, 23.104], [1.074, 5.953, 19.886], [7.949, 4.256, 21.713], [4.165, 6.342, 16.124], [7.425, 5.958, 16.067], [4.17, 0.76, 23.102], [5.422, 0.759, 21.518], [7.951, 0.757, 21.716], [2.797, 2.597, 18.225], [5.423, 7.758, 21.516], [4.17, 7.762, 23.099], [4.172, 4.261, 23.104], [0.307, 0.793, 19.368], [6.796, 9.446, 19.851], [7.416, 2.104, 13.95], [1.587, 6.014, 21.996], [7.808, 9.295, 18.082], [8.999, 7.614, 18.767], [6.836, 6.008, 22.001], [7.95, 7.76, 21.714], [5.422, 4.259, 21.519], [10.674, 0.76, 21.517], [10.18, 5.814, 15.404], [0.219, 6.013, 23.47], [2.659, 5.947, 17.409], [6.551, 3.813, 17.698], [4.183, 2.4, 19.682], [2.7, 7.764, 21.708], [2.701, 0.763, 21.711], [0.452, 5.974, 13.003], [6.835, 2.506, 22.002], [7.963, 2.523, 18.008], [1.584, 9.514, 21.997], [9.591, 10.21, 18.271], [5.389, 0.783, 19.316], [0.214, 9.514, 23.472], [1.587, 2.512, 21.999], [3.025, 2.513, 23.528], [5.001, 2.597, 14.869], [6.108, 8.137, 17.585], [9.469, 2.422, 19.391], [9.233, 4.735, 18.048], [5.461, 9.509, 23.47], [9.423, 4.258, 23.1], [5.467, 2.509, 23.476], [5.469, 6.013, 23.476], [8.272, 9.509, 23.535], [2.701, 4.262, 21.713], [3.393, 7.135, 18.75], [10.604, 4.161, 19.405], [10.673, 4.258, 21.514], [0.417, 7.781, 19.318], [7.011, 0.696, 17.875], [4.077, 0.189, 15.164], [1.949, 9.624, 13.71], [8.796, 7.533, 13.45], [0.801, 7.034, 17.483], [3.861, 4.937, 14.753], [9.325, 2.184, 16.514], [10.477, 2.904, 13.844], [5.674, 3.315, 12.405], [2.41, 1.118, 12.798], [0.409, 3.336, 15.768], [8.802, 2.838, 12.522], [4.107, 7.51, 12.4], [6.135, 6.028, 19.792], [10.463, 0.325, 16.616], [5.947, 7.158, 15.506], [8.536, 8.443, 16.243], [4.82, 10.403, 11.284]]}, "run_times": ["melt and quench of 2 cells with the learned potential PET-MAD, 64 runs (162 atoms): 2,129 to 5,358 s each on 4 vCPUs (AMD EPYC, Intel Xeon).", "r²SCAN relaxation, 128 runs (162 atoms): 332 to 5,263 s each on 16 vCPUs (AMD EPYC, Intel Xeon).", "HSE06 single point, 4 runs (162 atoms): 456 to 1,578 s each on 16 vCPUs (AMD EPYC, Intel Xeon)."]}